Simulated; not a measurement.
{"formula": "Na3TaF8", "space_group": "C2/c", "property": "phonon spectrum", "method": {"name": "harmonic phonons by finite displacements in r²SCAN", "program": "The DFT code for the forces and phonopy 4.13 for the interpolation, with our own scripts for the force constants and sums", "known_error": "In our tests of r²SCAN on insulators without moments, the highest optical frequency at Γ, without any longitudinal shift, was typically 1.3% from the measured one (91 crystals) and the entropy at 298 K 1.2% (62), with nine in ten within about 6 and 4%, but one soft polar mode was 30% too low."}, "notes": ["The force constants are from frozen waves at 6 distinct wavevectors, on a superlattice that is at least 10 Å across.", "The LO–TO splitting is from Born charges and ε∞ found by perturbation theory with r²SCAN.", "The optical frequencies at Γ are without the shift of the longitudinal modes.", "The sums over the modes are given whether or not the crystal survives to each temperature, and leave out anharmonicity and thermal expansion.", "An instability between the calculated wavevectors could be missed, as could a weak one to a uniform strain.", "The Debye temperature is that of a Debye spectrum with the same mean frequency, and can lie far from the usual one, which rests on the sound waves.", "The dispersion's lines are in the reciprocal axes of the conventional cell, and run from Γ up to the wave that doubles the primitive cell. A point with * is interpolated, which is least sure for the lowest branches, and can make a real mode imaginary. At ζ = 0 the longitudinal modes have their shift for that direction.", "Wavevectors q are in the reciprocal axes of the conventional cell.", "The values leave out spin–orbit coupling.", "The remaining notes are on the crystal's structure and ground state.", "The gap of a halide in r²SCAN is typically 25 to 35% too narrow, by our tests."], "caution": "The crystal's structure or ground state is in some doubt; see the notes after the results.", "values": {"has_imaginary_modes": false, "highest_frequency_cm-1": 614, "optical_frequencies_at_gamma_cm-1": [24, 48, 49, 77, 77, 94, 102, 105, 106, 112, 120, 133, 140, 144, 152, 156, 159, 166, 172, 185, 186, 186, 193, 198, 206, 208, 210, 224, 231, 234, 247, 254, 270, 280, 285, 285, 286, 293, 299, 314, 321, 326, 347, 354, 355, 359, 365, 366, 367, 372, 372, 411, 414, 415, 420, 441, 443, 456, 458, 466, 466, 469, 475, 481, 494, 501, 569, 608, 610], "highest_longitudinal_frequency_at_gamma_cm-1": 614, "frequencies_at_zone_boundary_cm-1": {"q = (0, 0, 1/2)": [34, 34, 40, 40, 51, 51, 70, 70, 96, 96, 110, 110, 121, 121, 123, 123, 154, 154, 161, 161, 170, 170, 186, 186, 188, 188, 205, 205, 211, 211, 225, 225, 249, 249, 271, 271, 280, 280, 288, 288, 296, 296, 318, 318, 344, 344, 358, 358, 368, 368, 370, 370, 371, 371, 409, 409, 416, 416, 443, 443, 459, 459, 466, 466, 473, 473, 492, 492, 573, 573, 609, 609], "q = (1/2, 1/2, 0)": [40, 57, 57, 68, 70, 72, 81, 82, 100, 101, 107, 109, 116, 117, 123, 128, 144, 150, 156, 158, 166, 168, 177, 178, 183, 189, 199, 209, 211, 213, 216, 216, 228, 238, 256, 262, 289, 292, 294, 294, 318, 318, 323, 329, 332, 337, 347, 354, 360, 362, 364, 375, 376, 389, 397, 399, 425, 426, 444, 445, 462, 466, 473, 476, 484, 494, 504, 511, 518, 529, 608, 609], "q = (1/2, 1/2, 1/2)": [47, 50, 62, 67, 71, 74, 80, 85, 94, 101, 107, 107, 112, 119, 123, 131, 145, 153, 154, 159, 159, 168, 177, 179, 191, 192, 199, 201, 204, 212, 218, 221, 235, 247, 249, 260, 280, 291, 294, 302, 314, 319, 322, 327, 336, 340, 341, 357, 357, 362, 365, 371, 379, 392, 393, 411, 421, 426, 444, 444, 464, 467, 471, 478, 487, 489, 490, 504, 520, 541, 608, 609], "q = (1, 0, 1/2)": [49, 49, 58, 58, 74, 74, 80, 80, 89, 89, 105, 105, 112, 112, 134, 134, 147, 147, 157, 157, 170, 170, 180, 180, 194, 194, 196, 196, 209, 209, 223, 223, 245, 245, 271, 271, 274, 274, 289, 289, 295, 295, 325, 325, 332, 332, 345, 345, 354, 354, 372, 372, 384, 384, 412, 412, 422, 422, 441, 441, 462, 462, 471, 471, 479, 479, 522, 522, 549, 549, 607, 607], "q = (1, 0, 0)": [50, 58, 64, 65, 67, 69, 74, 81, 83, 94, 103, 110, 113, 116, 124, 128, 146, 157, 161, 166, 173, 174, 175, 183, 184, 192, 194, 202, 209, 209, 222, 226, 235, 247, 256, 268, 280, 284, 286, 292, 294, 295, 324, 328, 334, 334, 341, 349, 352, 360, 361, 371, 377, 387, 418, 421, 431, 435, 436, 442, 459, 461, 473, 473, 474, 484, 490, 506, 554, 564, 606, 609]}, "dispersion_cm-1": {"(ζ, 0, 0)": {"ζ = 0": [0, 0, 0, 24, 49, 50, 77, 91, 94, 102, 105, 106, 112, 121, 133, 140, 144, 156, 159, 160, 166, 172, 185, 186, 193, 194, 198, 206, 208, 210, 224, 234, 247, 247, 255, 273, 280, 285, 285, 286, 295, 299, 321, 326, 335, 347, 355, 355, 359, 365, 366, 372, 372, 389, 411, 414, 415, 420, 443, 444, 456, 458, 466, 466, 469, 475, 492, 501, 564, 569, 608, 610], "ζ = 1/2*": [36, 40, 49, 52, 62, 63, 72, 83, 95, 101, 101, 106, 111, 115, 128, 129, 151, 153, 158, 162, 164, 173, 181, 184, 190, 195, 199, 203, 210, 211, 219, 227, 245, 246, 270, 272, 275, 279, 287, 288, 295, 295, 318, 327, 334, 342, 350, 352, 359, 362, 368, 371, 377, 380, 412, 415, 417, 421, 442, 443, 460, 463, 468, 471, 475, 476, 499, 509, 560, 561, 608, 609], "ζ = 1": [50, 58, 64, 65, 67, 69, 74, 81, 83, 94, 103, 110, 113, 116, 124, 128, 146, 157, 161, 166, 173, 174, 175, 183, 184, 192, 194, 202, 209, 209, 222, 226, 235, 247, 256, 268, 280, 284, 286, 292, 294, 295, 324, 328, 334, 334, 341, 349, 352, 360, 361, 371, 377, 387, 418, 421, 431, 435, 436, 442, 459, 461, 473, 473, 474, 484, 490, 506, 554, 564, 606, 609]}, "(0, ζ, 0)": {"ζ = 0": [0, 0, 0, 24, 48, 49, 77, 77, 94, 102, 105, 106, 116, 120, 133, 140, 144, 152, 156, 159, 166, 172, 186, 187, 188, 193, 201, 206, 208, 210, 225, 231, 234, 249, 254, 270, 281, 285, 285, 293, 299, 314, 321, 326, 336, 347, 354, 355, 362, 366, 367, 367, 372, 372, 411, 414, 416, 420, 441, 443, 458, 464, 466, 466, 469, 481, 494, 501, 550, 569, 608, 614], "ζ = 1/2*": [45, 59, 66, 67, 73, 74, 77, 84, 90, 102, 102, 109, 116, 117, 120, 133, 142, 149, 152, 160, 162, 171, 175, 178, 188, 196, 198, 203, 204, 209, 218, 225, 234, 248, 250, 260, 281, 291, 294, 301, 317, 322, 323, 325, 329, 338, 343, 353, 361, 362, 367, 372, 377, 387, 390, 410, 424, 432, 441, 442, 463, 465, 472, 473, 486, 486, 506, 512, 522, 528, 608, 609], "ζ = 1": [50, 58, 64, 65, 67, 69, 74, 81, 83, 94, 103, 110, 113, 116, 124, 128, 146, 157, 161, 166, 173, 174, 175, 183, 184, 192, 194, 202, 209, 209, 222, 226, 235, 247, 256, 268, 280, 284, 286, 292, 294, 295, 324, 328, 334, 334, 341, 349, 352, 360, 361, 371, 377, 387, 418, 421, 431, 435, 436, 442, 459, 461, 473, 473, 474, 484, 490, 506, 554, 564, 606, 609]}, "(0, 0, ζ)": {"ζ = 0": [0, 0, 0, 24, 49, 54, 77, 87, 94, 102, 105, 106, 112, 131, 133, 140, 144, 156, 156, 159, 166, 172, 185, 186, 187, 193, 198, 206, 208, 215, 224, 234, 247, 250, 260, 275, 280, 285, 285, 286, 294, 299, 317, 321, 344, 347, 355, 359, 365, 366, 367, 370, 372, 372, 411, 414, 415, 420, 441, 443, 456, 458, 466, 466, 473, 475, 481, 501, 569, 576, 608, 610], "ζ = 1/4*": [18, 21, 35, 37, 45, 52, 65, 89, 98, 98, 102, 107, 116, 127, 130, 130, 151, 155, 159, 160, 167, 172, 186, 186, 187, 192, 201, 207, 207, 216, 224, 229, 248, 250, 264, 277, 277, 284, 286, 288, 295, 298, 317, 320, 344, 346, 355, 363, 363, 367, 369, 370, 372, 372, 410, 412, 415, 418, 442, 443, 457, 459, 465, 466, 473, 474, 485, 499, 570, 575, 609, 609], "ζ = 1/2": [34, 34, 40, 40, 51, 51, 70, 70, 96, 96, 110, 110, 121, 121, 123, 123, 154, 154, 161, 161, 170, 170, 186, 186, 188, 188, 205, 205, 211, 211, 225, 225, 249, 249, 271, 271, 280, 280, 288, 288, 296, 296, 318, 318, 344, 344, 358, 358, 368, 368, 370, 370, 371, 371, 409, 409, 416, 416, 443, 443, 459, 459, 466, 466, 473, 473, 492, 492, 573, 573, 609, 609]}}, "density_of_states": {"bin_width_cm-1": 40, "percent_of_modes": [1, 8, 10, 7, 11, 9, 5, 8, 9, 8, 5, 9, 5, 2, 0, 3]}, "mean_frequency_cm-1": 278, "mean_frequency_by_element_cm-1": {"Na": 186, "Ta": 196, "F": 323}, "debye_temperature_of_the_mean_frequency_K": 534, "widest_gap_cm-1": 30, "branch_groups": [{"branches": 60, "range_cm-1": [0, 447], "kinetic_energy_percent": {"F": 61, "Na": 30}}, {"branches": 10, "range_cm-1": [456, 576], "kinetic_energy_percent": {"F": 92}}, {"branches": 2, "range_cm-1": [606, 614], "kinetic_energy_percent": {"F": 99}}], "zero_point_energy_meV_per_atom": 51.8, "vibrational_free_energy_meV_per_atom": {"50 K": 51, "100 K": 49, "200 K": 36, "298 K": 15, "600 K": -89, "1000 K": -284}, "vibrational_entropy_J_per_K_mol_atoms": {"50 K": 2.4, "100 K": 7.2, "200 K": 16.8, "298 K": 24.6, "600 K": 40.4, "1000 K": 52.8}, "isochoric_heat_capacity_J_per_K_mol_atoms": {"50 K": 4.3, "100 K": 10.1, "200 K": 17.7, "298 K": 21.0, "600 K": 23.8, "1000 K": 24.5}, "isochoric_specific_heat_at_298_K_J_per_g_K": 0.626, "mean_on_site_force_constant_N_per_m": {"Na": 54, "Ta": 686, "F": 143}, "rms_displacement_along_one_axis_at_298_K_Å": {"Na": 0.136, "Ta": 0.088, "F": 0.134}, "rms_displacement_along_one_axis_at_0_K_Å": {"Na": 0.069, "Ta": 0.031, "F": 0.065}, "rms_displacement_by_axis_at_298_K_Å": {"Na": {"a": 0.149, "b": 0.116, "c": 0.156}, "Ta": {"a": 0.093, "b": 0.085, "c": 0.094}, "F": {"a": 0.133, "b": 0.134, "c": 0.142}}}, "structure": {"cell": {"a": 11.506, "b": 5.336, "c": 11.084, "beta": 120.81}, "sites": [["Na", "4c", 0.25, 0.25, 0], ["Na", "8f", 0.1352, 0.2421, 0.6008], ["Ta", "4e", 0, 0.3164, 0.25], ["F", "8f", 0.0575, 0.4614, 0.9174], ["F", "8f", 0.062, 0.1276, 0.1387], ["F", "8f", 0.1563, 0.1102, 0.3909], ["F", "8f", 0.1676, 0.487, 0.7858]], "relaxed_in": "r²SCAN", "starting_structure": "a measured one from the Crystallography Open Database"}, "ground_state": {"method": "r²SCAN", "program": "dft", "energy_above_hull_meV_per_atom": 0, "magnetic_order": "none"}, "notes_on_the_results": {"notes": ["The zone's boundary is listed only where a wave doubles the cell. The softest mode there has 46% of its kinetic energy on F and 45% on Ta, and moves the atoms mostly along a. F moves furthest.", "The remaining notes are on the crystal's structure and ground state.", "Learned potentials relaxed some other structures of this formula and put them higher, and DFT didn't calculate them, so one may still be lower."]}, "run_times": {"this_property": ["r²SCAN single point, 41 runs (24 atoms, 40 k-points): 21 to 28 s each on 4 vCPUs (AMD EPYC), summing to 18 min.", "r²SCAN single point, 131 runs (48 atoms, 20 k-points): 11 to 24 s each on 16 vCPUs, summing to 37 min.", "r²SCAN DFPT permittivity and Born charges with their ground state (24 atoms, 50 k-points, further k-points of its own for the field's response): 16 s on 16 vCPUs (AMD EPYC).", "phonopy, phonon spectrum and thermal properties from given force constants (24 atoms): 10 s on 4 vCPUs (AMD EPYC).", "phonopy, phonon density of states from given force constants (24 atoms): 5 s on 4 vCPUs (AMD EPYC).", "phonopy, phonon dispersion from given force constants (24 atoms): 2 s on 4 vCPUs (AMD EPYC).", "Together these used 11 vCPU-hours."]}}